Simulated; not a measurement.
{"material": "amorphous Ta₀.₉Ti₀.₁O₂.₄₅ on GaN", "family": "amorphous insulators on GaN and silicon carbide", "design": {"channel": "GaN", "host": "Ta", "guest": "Ti", "share": 0.1, "nitrogen": 0}, "what": "one cell of amorphous Ta₀.₉Ti₀.₁O₂.₄₅", "formula": "Ta26Ti3O71", "method": "Quenched from the melt with the learned potential PET-MAD, which also gave the vibrations, and relaxed with its cell in r²SCAN (our DFT code). The gap with vibrations is from one snapshot, so its difference from the gap at rest is noisy. A gap is at Γ. It passes over one filled level for every 20 anions, and up to as many empty ones that are spread over fewer than ten atoms. The optical permittivity is from r²SCAN in VASP.", "check_against_measurements": {"summary": "Barriers for holes were compared with 18 photoemission values from three groups, mostly of simple oxides on GaN. A change of insulator within one group's values was 0.63 eV off, against 1.03 eV for predicting no change, but among the metal oxides alone it was hardly better than predicting no change. Barriers for electrons failed the same check (1.6 eV off, no better than no change), and oxynitrides, the interface's own dipole and the other properties are unchecked.", "properties": {"barrier for holes": {"bar": "missed, with an error in a change of 0.63 eV, where 0.5 was allowed and predicting no change gives 1.03", "least_change_taken_as_resolved": "0.65 eV"}}, "failed": {"barrier for electrons": "an error in a change of 1.63 eV, against a bar of 0.50 and 1.60 for predicting no change"}}, "known_limit": "Against 12 measured cases on GaN and SiC, ten of this method's conduction edges were within about 0.8 eV, as often high as low. MgO's was about 3 eV too low, and that of an oxide of Al and Ti 1.5 eV too high. So a change in the barrier for electrons between insulators was no better than predicting none.", "caveats": ["By our own rule, a cell is partly crystallised if its cations' strongest Bragg peak is over half a perfect crystal's. Glassy ones have 0.15 to 0.4 of it, and some lie between.", "The hybrid's gaps of these glasses can miss those of real films by about 2 eV either way. Silica's is 9.9 eV against a measured 8.9 (Afanas'ev and Stesmans, 2000), and MgO's barriers on GaN are 2.3 eV for holes and 0.1 for electrons, against a measured 1.2 and 2.8 (Supardan and colleagues, 2019)."], "quench_ps": 14.4, "partly_crystallised": false, "density_g_cm3": 6.636, "optical_permittivity_zz": 4.213, "gap_ev": {"r2scan": 3.885, "hse06": 5.044, "dielectric_dependent_pbe0": 5.694, "dielectric_dependent_pbe0_with_vibrations": 5.5}, "cations": {"Ta": {"anions_around": 5.462, "median_bond_angstrom": 1.939}, "Ti": {"anions_around": 5.333, "median_bond_angstrom": 1.947}}, "largest_force_left_ev_angstrom": 0.044, "structure_from_learned_potential": {"lattice_angstrom": [[11.469, 0.0, 0.0], [0.0, 11.469, 0.0], [0.0, 0.0, 11.469]], "sites_fractional": [["Ta", 0.9683, 0.3622, 0.5869], ["O", 0.7998, 0.7267, 0.0422], ["O", 0.865, 0.4753, 0.5101], ["O", 0.4375, 0.5492, 0.9475], ["Ta", 0.8927, 0.5864, 0.0517], ["Ta", 0.9759, 0.7384, 0.3158], ["Ti", 0.399, 0.7982, 0.5811], ["Ta", 0.3719, 0.8428, 0.8174], ["O", 0.5135, 0.4739, 0.1497], ["O", 0.5551, 0.7287, 0.0901], ["O", 0.0589, 0.6812, 0.7115], ["Ta", 0.5197, 0.8764, 0.1908], ["O", 0.0539, 0.3587, 0.4407], ["O", 0.245, 0.3234, 0.2291], ["O", 0.6564, 0.5897, 0.4699], ["Ti", 0.6467, 0.3888, 0.1248], ["Ta", 0.9214, 0.2881, 0.0493], ["O", 0.8528, 0.0638, 0.7235], ["Ta", 0.8005, 0.8978, 0.681], ["O", 0.6466, 0.9278, 0.0568], ["O", 0.411, 0.8926, 0.3265], ["O", 0.6567, 0.3341, 0.2766], ["O", 0.3567, 0.8104, 0.1376], ["O", 0.7526, 0.7576, 0.6068], ["O", 0.9866, 0.1376, 0.0498], ["Ta", 0.0404, 0.5718, 0.8239], ["O", 0.816, 0.3144, 0.6502], ["O", 0.2764, 0.749, 0.4759], ["Ta", 0.6665, 0.1027, 0.0835], ["Ta", 0.3115, 0.7633, 0.3126], ["Ta", 0.6885, 0.7571, 0.4494], ["O", 0.638, 0.4006, 0.9469], ["O", 0.113, 0.117, 0.2352], ["O", 0.4096, 0.641, 0.2819], ["Ta", 0.6716, 0.7914, 0.9565], ["Ta", 0.7819, 0.1923, 0.7834], ["O", 0.5352, 0.0411, 0.1861], ["Ta", 0.322, 0.4242, 0.8762], ["O", 0.2492, 0.3024, 0.7919], ["O", 0.3088, 0.9858, 0.8675], ["Ta", 0.1386, 0.0682, 0.0791], ["O", 0.7845, 0.0549, 0.1911], ["O", 0.7738, 0.4922, 0.1126], ["O", 0.197, 0.5258, 0.8644], ["O", 0.1681, 0.1454, 0.9355], ["O", 0.6376, 0.6509, 0.881], ["Ta", 0.1924, 0.7389, 0.0594], ["O", 0.1557, 0.7577, 0.2436], ["O", 0.1348, 0.9081, 0.0622], ["O", 0.2756, 0.7564, 0.9195], ["O", 0.4225, 0.7132, 0.7067], ["O", 0.4278, 0.9387, 0.6631], ["Ta", 0.1038, 0.8014, 0.5915], ["O", 0.7663, 0.2564, 0.0929], ["O", 0.5322, 0.7836, 0.4989], ["Ta", 0.8352, 0.0201, 0.3485], ["Ta", 0.5286, 0.0821, 0.6559], ["O", 0.7085, 0.1274, 0.3906], ["O", 0.6319, 0.1998, 0.7157], ["O", 0.0177, 0.2096, 0.6194], ["O", 0.9672, 0.8798, 0.6454], ["O", 0.8866, 0.5836, 0.8773], ["O", 0.7723, 0.8546, 0.8353], ["O", 0.5472, 0.2352, 0.091], ["O", 0.8258, 0.7014, 0.3626], ["O", 0.029, 0.4468, 0.7113], ["Ta", 0.5743, 0.504, 0.8469], ["O", 0.9391, 0.8947, 0.2856], ["Ta", 0.2608, 0.1335, 0.7989], ["Ta", 0.3824, 0.2465, 0.1496], ["O", 0.518, 0.85, 0.8837], ["Ta", 0.5858, 0.2354, 0.3894], ["O", 0.2739, 0.6013, 0.0989], ["Ta", 0.7092, 0.4643, 0.5574], ["O", 0.9855, 0.4401, 0.0152], ["O", 0.0603, 0.67, 0.9843], ["O", 0.6329, 0.8281, 0.2967], ["Ti", 0.438, 0.6102, 0.1135], ["O", 0.1228, 0.9345, 0.488], ["O", 0.7072, 0.1145, 0.9234], ["O", 0.0468, 0.7077, 0.4612], ["O", 0.6713, 0.5022, 0.7082], ["O", 0.9879, 0.3101, 0.208], ["O", 0.1875, 0.0751, 0.6685], ["O", 0.4204, 0.1502, 0.7622], ["O", 0.2369, 0.8308, 0.6811], ["O", 0.4445, 0.24, 0.3047], ["O", 0.1932, 0.1771, 0.4358], ["Ta", 0.1128, 0.2708, 0.3057], ["O", 0.7803, 0.9146, 0.4612], ["O", 0.5009, 0.1355, 0.509], ["Ta", 0.0967, 0.0927, 0.5264], ["O", 0.8825, 0.2767, 0.8835], ["O", 0.4456, 0.4285, 0.7668], ["O", 0.3061, 0.111, 0.115], ["O", 0.6062, 0.3482, 0.5069], ["O", 0.3427, 0.3371, 0.014], ["O", 0.9724, 0.628, 0.1928], ["O", 0.9553, 0.1029, 0.4213], ["O", 0.6558, 0.9744, 0.6539]]}, "structure_after_r2scan": {"lattice_angstrom": [[11.381, -0.148, 0.081], [-0.148, 11.383, 0.16], [0.081, 0.16, 11.564]], "sites_fractional": [["Ta", 0.9713, 0.3685, 0.5894], ["O", 0.7914, 0.7155, 0.0526], ["O", 0.8625, 0.4679, 0.5052], ["O", 0.4312, 0.5446, 0.9468], ["Ta", 0.9018, 0.593, 0.052], ["Ta", 0.979, 0.7342, 0.3222], ["Ti", 0.3993, 0.7836, 0.5857], ["Ta", 0.3814, 0.8527, 0.8139], ["O", 0.4843, 0.4384, 0.145], ["O", 0.5407, 0.711, 0.087], ["O", 0.0446, 0.7082, 0.7185], ["Ta", 0.5171, 0.8599, 0.1963], ["O", 0.0591, 0.3712, 0.4451], ["O", 0.2462, 0.3381, 0.239], ["O", 0.6581, 0.5804, 0.4852], ["Ti", 0.6517, 0.371, 0.1196], ["Ta", 0.9224, 0.3116, 0.0559], ["O", 0.8606, 0.0682, 0.7503], ["Ta", 0.8102, 0.9045, 0.6913], ["O", 0.6343, 0.914, 0.0607], ["O", 0.4136, 0.8755, 0.339], ["O", 0.655, 0.3653, 0.2766], ["O", 0.3482, 0.8196, 0.1488], ["O", 0.7684, 0.7751, 0.5977], ["O", 0.0082, 0.175, 0.0444], ["Ta", 0.0371, 0.5844, 0.8219], ["O", 0.8148, 0.3135, 0.6577], ["O", 0.2721, 0.7319, 0.4871], ["Ta", 0.6699, 0.0902, 0.0933], ["Ta", 0.3073, 0.751, 0.3225], ["Ta", 0.6887, 0.7482, 0.4504], ["O", 0.6272, 0.3963, 0.9507], ["O", 0.1035, 0.1296, 0.239], ["O", 0.3977, 0.629, 0.2787], ["Ta", 0.669, 0.7836, 0.9596], ["Ta", 0.7762, 0.1931, 0.7964], ["O", 0.5492, 0.0248, 0.2061], ["Ta", 0.3096, 0.4286, 0.8713], ["O", 0.2365, 0.3042, 0.7896], ["O", 0.3588, 0.0121, 0.8442], ["Ta", 0.1456, 0.0815, 0.0847], ["O", 0.8048, 0.0287, 0.1665], ["O", 0.7982, 0.4635, 0.096], ["O", 0.1979, 0.5439, 0.8534], ["O", 0.1859, 0.1173, 0.9284], ["O", 0.6371, 0.6466, 0.8796], ["Ta", 0.1926, 0.7547, 0.0655], ["O", 0.1538, 0.7492, 0.2505], ["O", 0.1307, 0.9186, 0.0816], ["O", 0.2728, 0.7895, 0.9264], ["O", 0.4198, 0.7086, 0.7188], ["O", 0.4438, 0.9294, 0.6533], ["Ta", 0.1119, 0.8107, 0.587], ["O", 0.7637, 0.2452, 0.1076], ["O", 0.5324, 0.7644, 0.5075], ["Ta", 0.8375, 0.0188, 0.3306], ["Ta", 0.5314, 0.0805, 0.641], ["O", 0.7246, 0.1467, 0.3376], ["O", 0.6239, 0.1906, 0.7272], ["O", 0.0151, 0.215, 0.6203], ["O", 0.9758, 0.914, 0.6228], ["O", 0.8844, 0.5928, 0.8801], ["O", 0.7781, 0.8475, 0.8424], ["O", 0.5483, 0.2256, 0.1026], ["O", 0.8269, 0.6944, 0.3686], ["O", 0.0254, 0.4642, 0.7085], ["Ta", 0.5692, 0.5004, 0.8469], ["O", 0.9495, 0.8913, 0.2931], ["Ta", 0.2617, 0.1376, 0.7808], ["Ta", 0.3848, 0.2743, 0.1542], ["O", 0.5258, 0.8452, 0.8802], ["Ta", 0.5937, 0.2381, 0.3741], ["O", 0.2677, 0.6083, 0.0921], ["Ta", 0.7094, 0.4483, 0.5649], ["O", 0.0053, 0.4517, 0.0034], ["O", 0.059, 0.6832, 0.9876], ["O", 0.6219, 0.7875, 0.294], ["Ti", 0.4273, 0.5884, 0.1121], ["O", 0.1478, 0.9392, 0.4825], ["O", 0.6986, 0.1089, 0.9329], ["O", 0.045, 0.71, 0.4703], ["O", 0.671, 0.4906, 0.7141], ["O", 0.9845, 0.3252, 0.2151], ["O", 0.1634, 0.0649, 0.6808], ["O", 0.396, 0.1659, 0.6788], ["O", 0.2432, 0.8343, 0.6822], ["O", 0.4446, 0.2428, 0.3092], ["O", 0.1736, 0.1793, 0.4435], ["Ta", 0.1099, 0.2798, 0.3121], ["O", 0.75, 0.9188, 0.4232], ["O", 0.5429, 0.1095, 0.4869], ["Ta", 0.0782, 0.0835, 0.5337], ["O", 0.8607, 0.2893, 0.8976], ["O", 0.438, 0.4297, 0.7659], ["O", 0.3056, 0.131, 0.1259], ["O", 0.6098, 0.3319, 0.5058], ["O", 0.3237, 0.338, 0.0083], ["O", 0.9688, 0.6267, 0.1976], ["O", 0.9446, 0.0946, 0.4304], ["O", 0.6737, 0.9791, 0.6545]]}, "run_times": ["r²SCAN and HSE06 on the channel's crystal in our DFT code (4 atoms): 11 s on 16 vCPUs (Intel Xeon).", "melt, quench and vibrations of the glass with PET-MAD, 6 runs (100 atoms): 1,506 to 2,053 s each on 4 vCPUs (AMD EPYC).", "r²SCAN relaxation of the glass in our DFT code, 6 runs (100 atoms): 267 to 587 s each on 16 vCPUs (AMD EPYC, Intel Xeon).", "levels of the glass in our DFT code, once with HSE06 and twice with dielectric-dependent PBE0, 6 runs (100 atoms): 223 to 721 s each on 16 vCPUs (AMD EPYC, Intel Xeon).", "melt and quench of the insulator on the channel with PET-MAD, 10 runs (277 atoms): 678 to 1,717 s each on 16 vCPUs (AMD EPYC, Intel Xeon).", "r²SCAN relaxation of the stack in our DFT code, 10 runs (367 atoms): 344 to 980 s each on 16 vCPUs (AMD EPYC, Intel Xeon)."]}